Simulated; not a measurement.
{"formula": "Cs4Y3ScTe8", "space_group": "R-3m", "property": "electric field gradients and quadrupole couplings", "method": {"name": "r²SCAN+rVV10", "program": "dft", "known_error": "In our tests on 74 crystals, 83 quadrupole couplings of various elements lay typically 10% from the measured ones, and within 25% four times in five, though small ones can be far off."}, "notes": ["The gradients are for atoms at rest. Vzz is the tensor's principal value of largest size. A coupling is the size of eQVzz/h, for the isotope's tabulated quadrupole moment Q (Stone, IAEA, INDC(NDS)-0833, 2021). A site's number counts its element's sites in the structure's order.", "Spin–orbit coupling is left out, which can move the gradients at and beside Te. In our tests it moved some heavy elements' by next to nothing, and Bi's in Bi₂Se₃ by over half.", "The remaining notes are on the crystal's structure and ground state.", "The gap in r²SCAN+rVV10 is typically 20 to 30% too narrow, by our tests.", "With spin–orbit coupling a gap in r²SCAN+rVV10 is usually too narrow, so it needn't be nearer the real one than the gap without."], "values": {"sites": {"Cs1": {"Vzz_1e21_V_per_m2": -10.3, "asymmetry": 0.0, "isotope": "133Cs", "quadrupole_coupling_size_MHz": 0.854, "highest_NQR_line_MHz": 0.183}, "Cs2": {"Vzz_1e21_V_per_m2": -11.3, "asymmetry": 0.08, "isotope": "133Cs", "quadrupole_coupling_size_MHz": 0.94, "highest_NQR_line_MHz": 0.201}, "Y": {"Vzz_1e21_V_per_m2": 0.73, "asymmetry": 0.32}, "Sc": {"Vzz_1e21_V_per_m2": -0.046, "asymmetry": 0.0, "Vzz_axis": "along c", "isotope": "45Sc", "quadrupole_coupling_size_MHz": 0.247, "highest_NQR_line_MHz": 0.053}, "Te1": {"Vzz_1e21_V_per_m2": -0.169, "asymmetry": 0.0}, "Te2": {"Vzz_1e21_V_per_m2": 5.38, "asymmetry": 0.13}}}, "structure": {"cell": {"a": 8.918, "c": 26.526}, "sites": [["Cs", "3a", 0, 0, 0], ["Cs", "9e", 0.5, 0, 0], ["Y", "9d", 0.5, 0, 0.5], ["Sc", "3b", 0, 0, 0.5], ["Te", "6c", 0, 0, 0.231], ["Te", "18h", 0.1616, 0.8384, 0.5626]], "relaxed_in": "r²SCAN+rVV10", "starting_structure": "a calculated one from the Alexandria database"}, "ground_state": {"method": "r²SCAN+rVV10", "program": "dft", "energy_above_hull_meV_per_atom": 7, "magnetic_order": "none"}, "run_times": {"this_property": ["r²SCAN+rVV10 single point with electric field gradients (16 atoms, 108 k-points): 22 s on 16 vCPUs (Intel Xeon)."]}}